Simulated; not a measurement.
{"formula": "Cs3(SeO4)F", "space_group": "I4/mcm", "property": "spin–orbit splittings at the band edges", "method": {"name": "r²SCAN with spin–orbit coupling", "program": "dft", "known_error": "In our tests on 11 semiconductors with no atom heavier than tellurium, r²SCAN's split-off energies were typically 5% under the measured ones (in Carrier and Wei, arXiv:cond-mat/0403409), while its gaps are usually too narrow, and its spin splittings have had only one test against measurement (Sakano et al., arXiv:1205.3005)."}, "notes": ["The bands, and so the gap, were made self-consistent with spin–orbit coupling, with no atom moved.", "The crystal has an inversion, which with time reversal keeps every level twofold, so no band's spins are split.", "The remaining notes are on the crystal's structure and ground state.", "The gap in r²SCAN is typically 20 to 30% too narrow, by our tests."], "values": {"r²SCAN_gap_without_the_coupling_eV": 5.06, "r²SCAN_gap_with_the_coupling_eV": 5.03, "valence_top_at": "Γ", "conduction_bottom_at": "Γ", "valence_spin_splitting_meV": 0, "valence_spin_splitting_coefficient_α_eV_Å": 0, "conduction_spin_splitting_meV": 0, "conduction_spin_splitting_coefficient_α_eV_Å": 0}, "structure": {"cell": {"a": 8.116, "c": 12.264}, "sites": [["Cs", "4a", 0, 0, 0.25], ["Cs", "8h", 0.1912, 0.6912, 0], ["Se", "4b", 0, 0.5, 0.25], ["O", "16l", 0.1169, 0.6169, 0.3285], ["F", "4c", 0, 0, 0]], "relaxed_in": "r²SCAN", "starting_structure": "a guess, made by putting other elements into another crystal's structure, and relaxing or resizing it with learned potentials"}, "ground_state": {"method": "r²SCAN", "program": "dft", "energy_above_hull_meV_per_atom": 0, "magnetic_order": "none"}, "notes_on_the_results": {"notes": ["Without the coupling, neither edge is a threefold level that lies clear of the other bands, so no split-off energy is given."]}, "run_times": {"this_property": ["r²SCAN+SOC single point with band energies (18 atoms, 3×3×3 k-mesh, with a search for the band edges over many further k-points): 12 s on 16 vCPUs (AMD EPYC)."]}}